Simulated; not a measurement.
{"formula": "Cs2PdBrCl5", "space_group": "I4mm", "property": "effective masses", "method": {"name": "r²SCAN+rVV10 without spin–orbit coupling or phonons, as the bare bands' conductivity masses, averaged over each edge's carriers at 300 K", "program": "The DFT code and BoltzTraP2 26.3.1", "known_error": "In our tests against HSE06 with spin–orbit coupling, r²SCAN's mean masses were 8% off for the electrons of 12 semiconductors and 13% off for the holes of nine, which were mostly too light."}, "notes": ["A carrier's mass is the harmonic mean over directions.", "The distance to the next band is the least at one k-point, among the states within 0.1 eV of the edge.", "Spin–orbit coupling splits a degenerate valence top, and can make the holes' density-of-states mass lighter.", "Coordinates of k are in the reciprocal axes of the conventional cell.", "The remaining notes are on the crystal's structure and ground state.", "In our tests on compounds of Rh, Ir, Pd, Pt or Au with oxygen or a halogen, the gap in r²SCAN+rVV10 was typically 30 to 50% narrower than HSE06's, which may itself be too wide."], "structure": {"cell": {"a": 7.291, "c": 9.972}, "sites": [["Cs", "4b", 0, 0.5, 0], ["Pd", "2a", 0, 0, 0.2502], ["Br", "2a", 0, 0, 0.0023], ["Cl", "2a", 0, 0, 0.4862], ["Cl", "8c", 0.2266, 0.2266, 0.2499]], "relaxed_in": "r²SCAN+rVV10", "starting_structure": "a calculated one from the Alexandria database"}, "values": {"electron_mass_mₑ": 0.82, "electron_masses_by_direction_mₑ": {"in the ab plane": 0.95, "along c": 0.65}, "electron_density_of_states_mass_mₑ": 1.0, "effective_density_of_conduction_states_at_300_K_per_cm3": 2.5e+19, "conduction_bottom_at": "zone-boundary point k = (0, 0, 1)", "distance_to_the_next_conduction_band_eV": 0.62, "hole_mass_mₑ": 2.0, "hole_masses_by_direction_mₑ": {"in the ab plane": 2.6, "along c": 1.4}, "hole_density_of_states_mass_mₑ": 4.3, "effective_density_of_valence_states_at_300_K_per_cm3": 2.2e+20, "valence_top_at": "Γ", "distance_to_the_next_valence_band_eV": 0.0}, "ground_state": {"method": "r²SCAN+rVV10", "program": "dft", "energy_above_hull_meV_per_atom": 2, "magnetic_order": "none"}, "notes_on_the_results": {"notes": ["Two bands meet at the valence top, to within 5 meV."]}, "run_times": {"this_property": ["r²SCAN+rVV10 single point with band energies (9 atoms, 75 k-points, bands at 27 k-points): 15 s on 4 vCPUs (Intel Xeon).", "r²SCAN+rVV10 single point with band energies, 4 runs (9 atoms, 75 k-points): from 8 s (bands at 157 k-points) to 25 s (bands at 246 k-points) on 16 vCPUs, summing to 58 s.", "BoltzTraP2, band interpolation and Boltzmann transport (9 atoms, 7 bands, 394 irreducible k-points): 5 s on 4 vCPUs (Intel Xeon).", "Together these used 17 vCPU-minutes."]}}